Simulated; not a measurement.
{"formula": "Ba2RhAg2", "space_group": "C2/m", "property": "orbital make-up of the electronic states", "method": {"name": "r²SCAN, with Löwdin's projections of the states", "program": "our DFT code", "known_error": "In our tests on 61 crystals, our DFT code and VASP agreed within 0.05 eV on a centre and 1 point on a share nine times in ten, but another choice of orbitals often changes a share by 10 to 60% of itself, and typically moves a centre by 0.1 eV, or by 0.3 for an early metal's d and 0.7 for a metal's p."}, "notes": ["Our DFT code projects the states on free atoms' orbitals, made orthogonal by Löwdin's method, and our own script averages over energy, so counts and shares are approximate.", "A shell's centre is the mean energy of the middle 80% of its filled states, over all its element's atoms, and its marks are the means around their 10% and 90% points. Its count includes its share of the bonds, so a formally empty shell has one too.", "Energies are from the Fermi level, and states are counted down to −12 eV, or −17 for Ba 5p. A shell may have gaps between its marks, so its centre is a mean and needn't be a level. Weight in a distant band can pull a mark far out, and the centre too.", "Densities of states are of both spins, and are converged to about 5%, except beside narrow peaks and in dips. Those at the Fermi level are averaged over about 0.1 eV, so beside a steep edge they take in its tail.", "The rest of the states lies in shells that aren't named, such as most elements' outer s, or in no orbital, as between the atoms. Most metals' empty p shells aren't projected on, so their neighbours' counts and shares take in part of that weight.", "The empty d shell of Ba is projected on for the shares, and not for the counts.", "The d shell of Ba is wide enough to take in part of the neighbours' states, so its weight at the Fermi level can be too high.", "These states are calculated without spin–orbit coupling, which would split Ba 5p."], "values": {"filled_shells": {"Ba 5p": {"electrons_per_atom": 6.0, "centre_eV": -13.91, "lower_mark_eV": -14.2, "upper_mark_eV": -13.7}, "Rh 4d": {"electrons_per_atom": 9.0, "centre_eV": -1.37, "lower_mark_eV": -2.8, "upper_mark_eV": -0.8}, "Ag 4d": {"electrons_per_atom": 9.9, "centre_eV": -4.77, "lower_mark_eV": -5.3, "upper_mark_eV": -4.0}}, "states_at_the_fermi_level_per_eV_per_atom": 0.48, "mean_states_per_eV_per_atom_in_ranges_from_the_fermi_level": {"−1.5 to 0 eV": 1.16, "−0.3 to 0 eV": 0.4, "0 to 0.3 eV": 0.55, "0 to 1.5 eV": 0.63}, "shares_at_the_fermi_level_percent": {"Ba 5d": 45, "Rh 4d": 18, "Ag 4d": 3, "the rest": 34}, "states_at_the_fermi_level_per_eV_per_atom_of_its_element": {"Ba 5d": 0.54, "Rh 4d": 0.42, "Ag 4d": 0.039}}, "structure": {"cell": {"a": 11.903, "b": 4.392, "c": 12.05, "beta": 111.73}, "sites": [["Ba", "4i", 0.001, 0, 0.1571], ["Ba", "4i", 0.1989, 0, 0.6346], ["Rh", "4i", 0.3161, 0, 0.1922], ["Ag", "4i", 0.2966, 0, 0.9504], ["Ag", "4i", 0.4778, 0, 0.6079]], "relaxed_in": "r²SCAN", "starting_structure": "a calculated one from the Alexandria database"}, "ground_state": {"method": "r²SCAN", "program": "our DFT code", "energy_above_hull_meV_per_atom": 75, "magnetic_order": "none"}, "notes_on_the_results": {"notes": ["Within 1.5 eV of the Fermi level the density of states, per eV and atom and averaged over about 0.1 eV, is highest (2.49) at −1.35 eV. It stays above half of that from −1.68 to −0.88 eV, which reaches beyond those 1.5 eV. Within 1.5 eV of the Fermi level it is lowest (0.35) at −0.30 eV."]}, "run_times": {"this_property": ["Our DFT code, r²SCAN single point with density of states, 2 runs (10 atoms, 9×9×9 k-mesh, 16×16×16 k-mesh for the density of states): 2.4 to 2.9 min each on 16 vCPUs (AMD EPYC).", "Of these, the runs added for the analysis of the shells (methods run: r²SCAN) used 39 vCPU-minutes.", "Of these, the runs added for the analysis of the Fermi level (methods run: r²SCAN) used 46 vCPU-minutes.", "A calculation may also rest on runs that weren't added for it."]}}